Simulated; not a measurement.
{"formula": "Cs3Ge2Br3Cl4", "space_group": "Imm2", "property": "Bader charges", "method": {"name": "r²SCAN+rVV10, with Bader's analysis of the density", "program": "our DFT code", "known_error": "In our tests on over 100 crystals, our DFT code's and VASP's mean charges of an element differed by 0.01 e in the median, and by about 0.3 e at most, in perchlorates, where our DFT code's match a calculation with all the electrons."}, "notes": ["Sites are numbered by element in the order of the structure's list, and are given only where an element's atoms differ by 0.05 e or more.", "A Bader charge is not an oxidation state: in a salt it's usually smaller, and in an alloy it also counts how the atoms share the space.", "Our own script averages the atoms' charges, and gives any maximum of the density on a bond between two like atoms of a non-metal or metalloid to those atoms.", "The remaining notes are on the crystal's structure and ground state.", "The gap of a halide in r²SCAN+rVV10 is typically 25 to 35% too narrow, by our tests."], "structure": {"cell": {"a": 5.465, "b": 28.032, "c": 5.35}, "sites": [["Cs", "2a", 0, 0, 0], ["Cs", "4d", 0, 0.184, 0.0038], ["Ge", "4d", 0, 0.3985, 0.0243], ["Br", "2b", 0, 0.5, -0.0006], ["Br", "4d", 0, 0.0974, 0.499], ["Cl", "4d", 0, 0.306, 0.0183], ["Cl", "4d", 0, 0.4005, 0.4664]], "relaxed_in": "r²SCAN+rVV10", "starting_structure": "a calculated one from the Alexandria database"}, "values": {"mean_charges_e": {"Cs": 0.87, "Ge": 1.08, "Br": -0.64, "Cl": -0.72}, "charges_of_unlike_sites_e": {"Cl1": -0.75, "Cl2": -0.68}, "mean_basin_volumes_Å3": {"Cs": 39.3, "Ge": 16.6, "Br": 36.1, "Cl": 34.4}}, "ground_state": {"method": "r²SCAN+rVV10", "program": "our DFT code", "energy_above_hull_meV_per_atom": 18, "magnetic_order": "none"}, "notes_on_the_results": {"notes": ["The basins leave out 3% of the cell, where the density is under 0.001 electrons per bohr³."]}, "run_times": {"this_property": ["Our DFT code, r²SCAN+rVV10 single point with Bader charges (12 atoms, 100 k-points): 79 s on 4 vCPUs (Intel Xeon)."]}}